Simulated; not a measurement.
{"formula": "MnSb2S4", "space_group": "C2/m", "property": "vacancy", "of": {"defect": "Sb vacancy", "site": ["Sb", "4i", 0.3546, 0, 0.1306], "charge": 0}, "method": {"name": "r²SCAN+rVV10 supercell, relaxed in a fixed cell", "program": "dft", "known_error": "In 25 pure metals the vacancy's energy was 0.3 eV from the measured one on average and up to 1.1 eV off, and five vacancies other than O's in compounds with a gap were 0.2 to 1.1 eV too low; no alloy or metallic compound was checked, and of magnetic compounds only two oxides, whose O vacancies were 0.3 and 0.9 eV too high."}, "notes": ["It is in an antiferromagnetic supercell of 84 atoms that repeats every 11.4 Å.", "In the compound the chemical potential of Sb is at most its element's, and wherever it is lower, the vacancy costs less by as much.", "Only the neutral defect was calculated, though in a crystal with a gap a charged one may cost less.", "An element's sites are numbered in the order in which the structure lists them.", "The values leave out spin–orbit coupling.", "The remaining notes are on the crystal's structure and ground state.", "A non-collinear magnetic order, of which none was calculated, may be lower.", "Without a U, the gap in r²SCAN+rVV10 of a compound with moments on an open d shell can be several times too narrow.", "r²SCAN+rVV10 can choose the wrong magnetic order, or give one to a crystal that really has none."], "structure": {"cell": {"a": 12.557, "b": 3.802, "c": 15.062, "beta": 113.94}, "sites": [["Mn", "2a", 0, 0, 0], ["Mn", "2c", 0, 0, 0.5], ["Sb", "4i", 0.2312, 0, 0.3736], ["Sb", "4i", 0.3546, 0, 0.1306], ["S", "4i", 0.0069, 0, 0.1674], ["S", "4i", 0.1608, 0, 0.6724], ["S", "4i", 0.3441, 0, 0.9623], ["S", "4i", 0.3876, 0, 0.5412]], "relaxed_in": "r²SCAN+rVV10", "starting_structure": "a calculated one from the Materials Project"}, "values": {"formation_energy_with_its_atom_put_in_its_element_eV": 1.58, "the_same_with_no_atom_moved_eV": 2.69, "element_as": "rhombohedral Sb (space group R-3m)", "change_of_net_moment_muB": 1.0}, "ground_state": {"method": "r²SCAN+rVV10", "program": "dft", "energy_above_hull_meV_per_atom": 2, "magnetic_order": "antiferromagnetic"}, "notes_on_the_results": {"notes": ["Of the sites that DFT relaxed, the cheapest is Sb2. In the unrelaxed cell, electrons or holes crowd the bands, for which our own rough estimate has taken 0.15 eV off. Without such corrections, relaxing gains 1.27 eV.", "Relaxing moves the nearest atoms: 3 S by 0.05 to 0.18 Å outwards. The only distance that shortens by 0.4 Å or more, to under 3.6 Å, is S–Sb, from 3.00 to 2.52 Å.", "The crystal's gap in r²SCAN+rVV10 is 1.16 eV, and the vacancy leaves 3.0 empty states about 0.1 eV above the valence band.", "A learned potential (PET-OMat) gave DFT its first guesses, and found no other low minimum by pushing the atoms around this vacancy. From the undistorted crystal, DFT reached the same energy. 16 further starting structures for DFT had a new bond between two of the vacancy's anions, or one anion moved into the empty site. Those gave no clearly lower form. Also relaxed: Sb1 from its first guess, 0.14 eV higher (its largest move is S's 0.45 Å and its shortest new contact is S–Sb at 2.54 Å); Sb1 from the undistorted crystal, 0.18 eV higher (its largest move is S's 0.24 Å); Sb1 from a starting structure with bonded anions, 0.25 eV higher (its largest move is S's 0.85 Å and its shortest new contact is S–S at 2.05 Å); Sb1 from a starting structure with bonded anions, 0.28 eV higher; Sb2 from a starting structure with bonded anions, 0.29 eV higher; Sb2 from a starting structure with bonded anions, 0.83 eV higher; Sb2 from a starting structure with bonded anions, 0.88 eV higher; Sb1 from a starting structure with bonded anions, 0.88 eV higher; Sb1 from a starting structure with bonded anions, 0.90 eV higher; Sb1 from a starting structure with an anion in the empty site, 1.54 eV higher; Sb2 from a starting structure with an anion in the empty site, 1.55 eV higher; Sb1 from a starting structure with an anion in the empty site, 2.43 eV higher. A hybrid might put the form with bonded anions lowest, since a functional without exact exchange favours holes that are spread out. HSE with 34.5% exact exchange and spin–orbit coupling puts the Te–Te pair of CdTe's Cd vacancy 0.52 eV under the tetrahedral form (Kavanagh et al., arXiv:2103.00984)."]}, "run_times": {"this_property": ["The learned potential PET-OMat, relaxations of a supercell with a vacancy (83 atoms, 2 defect positions): 72 s on 16 vCPUs (AMD EPYC).", "r²SCAN+rVV10 relaxation in a fixed cell, 21 runs (4 k-points, spin-polarised): from 68 s (84 atoms, 6 steps) to 4.8 min (83 atoms, 16 steps) on 16 vCPUs (AMD EPYC), summing to 58 min.", "r²SCAN+rVV10 single point, 15 runs (spin-polarised): from 11 s (28 atoms, 12 k-points) to 74 s (83 atoms, 8 k-points) on 16 vCPUs (AMD EPYC), summing to 12 min.", "Together these used 19 vCPU-hours.", "Its runs, timed or not, include those on the perfect crystal, but not any shared ones behind its element's energy."]}}